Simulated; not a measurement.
{"material": "amorphous SiO₂/largely crystalline HfO₂ with an oxide layer of 50% Sr and 50% Zr, at 10.9×10¹⁴ cations/cm²", "family": "thinner and thicker dipole layers between amorphous silica and largely crystalline hafnia", "design": {"dopant": "Zr", "codopant": "Sr", "share": 50, "cations": 12}, "added_cations_1e14_per_cm2": {"Sr": 5.44, "Zr": 5.44}, "method": "Learned potentials made this structure. NEP89 quenched the two films, and PET-MAD relaxed them, and then, with every mass set to 25 u, melted the middle of the stack at 5000 K, held it at 3200 K for 4.5 ps, cooled it to 1400 K in 9 ps and then to 100 K, and relaxed it. r²SCAN at 500 eV (PAW, Γ point, dipole correction) then relaxed it for up to 12 steps, towards 0.12 eV/Å. Atoms tagged 0 stayed where the potentials put them, and those tagged 2 moved as one body. The undoped stacks' and crystalline oxides' values were calculated beforehand in the DFT code, with the same PAW files. A threshold shift is the vacuum step of a blank, which is the same stack with a layer of HfO₂, less this stack's. The blank's layer has as many cations as this one. What HSE06 adds to the blank is taken from a blank with eight. No cell was tested for whether bonds still join the silica to the hafnia.", "check_against_measurements": "At this dose the method failed its check. With La, Al and Y, mean shifts from the blank were 0.37 V off, where predicting no shift gives 0.29, though the three came out in the measured order. From the stack with no layer, which wasn't the check's zero, they were 0.20 V off. The measured values were interpolated or scaled from other doses, and the other elements and quantities are unchecked at this one. Measured with Sr alone, in other stacks: the most negative of five caps of unknown dose (Kirsch et al., Applied Physics Letters, 2008), whose shifts were 0.25 to 0.6 V in size (Sivasubramani et al., VLSI Symposium 2007). No measured shift was compared for Zr.", "limits": "There is no silicon channel, gate metal or fixed charge, and the layer was put at the interface by hand. The potentials have no explicit long-range electrostatics. PET-MAD's energies favour large dipoles more than r²SCAN's do, so it probably exaggerates differences between layers. The slab's free faces can set its gap. The melt's height is fixed by an assumed volume for each oxide, which the added thickness mostly repeats.", "note": "This is one small glass. Its step scatters from glass to glass by 0.6 to 1.2 V, depending on the layer, so only the mean of many is a prediction. A state's shares are as the DFT code divides it among the atoms, and another division would give other shares.", "zero_of_the_shifts": "The blank only adds HfO₂ to HfO₂, which should shift nothing, yet its vacuum step lies 0.41 ± 0.05 V from that of the stack with no layer, for an unknown cause. So the zero of these shifts is unsure by about that much, and those from the blank were mostly more negative than the measured ones.", "threshold_shift_of_all_cells_V": {"mean": -0.906, "standard_error": 0.074, "cells": 127, "mean_from_the_stack_with_no_layer": -0.501}, "r2SCAN": {"vacuum_step_hafnia_less_silica_eV": -0.254, "slab_gap_eV": 3.714, "highest_filled_state_shares": {"Si": 0.0, "O": 0.95, "Hf": 0.05, "Sr": 0.01, "Zr": 0.0}, "lowest_empty_state_shares": {"Si": 0.02, "O": 0.37, "Hf": 0.0, "Sr": 0.04, "Zr": 0.57}, "threshold_shift_V": -1.2, "largest_force_left_eV_per_angstrom": 0.118, "dopants": {"Sr": {"effective_coordination_number": 6.08, "oxygen_bond_angstrom": 2.576, "share_of_its_oxygens_on_Si": 0.41, "share_of_its_oxygens_on_Hf": 0.5}, "Zr": {"effective_coordination_number": 5.27, "oxygen_bond_angstrom": 2.083, "share_of_its_oxygens_on_Si": 0.41, "share_of_its_oxygens_on_Hf": 0.44}}, "Si_O_Si_bridges": 42, "oxygens_on_one_Si": 12, "O_O_bonds": 0}, "structure_from_the_learned_potentials": {"cell_angstrom": [10.5, 10.5, 30.0], "elements": "Si O Si O O O O O O Si O O Si O O O Si O O O Si O O O Si O O O O O Si O Si Si Si Si Si Si O O O O O Si Si O O O Si O O Si O Si Si O O Si O Si O O O O Si O O O O O Si O O O O Hf O O O O Hf O O Hf O Hf Hf O O O O O Hf O Hf O Hf O Hf Hf Hf O Hf O Hf O Hf O Hf O O Hf O O Hf O Hf O O O O O O Hf Hf Hf Hf O O O O Hf O O O O O O O O O Hf O O Sr Zr O O Zr O O O O Sr O O O O Zr O Sr O Sr O Sr O Sr Zr O Zr O O O Zr", "tags": "110101100111101110000000111110101111000111001001001010011001101110010001122221121222121211112112111212122211222112112211121112211222222211112212111111111111111111111111111111", "positions_angstrom": [[8.161, 5.53, 13.092], [4.22, 4.452, 11.82], [9.562, 9.841, 6.338], [8.276, 6.879, 13.921], [8.583, 8.67, 5.73], [1.368, 4.765, 12.231], [1.543, 1.545, 12.122], [3.155, 3.699, 7.893], [9.185, 4.072, 5.633], [3.872, 5.85, 11.03], [2.367, 0.329, 9.793], [0.473, 7.428, 11.793], [8.137, 8.369, 9.372], [2.905, 9.26, 7.626], [4.382, 9.13, 9.871], [5.788, 3.343, 9.91], [2.901, 9.424, 9.233], [1.441, 1.63, 7.329], [7.373, 2.01, 5.812], [2.531, 6.176, 7.343], [7.741, 3.559, 6.264], [5.068, 5.57, 7.623], [2.299, 7.861, 5.402], [6.284, 1.317, 8.084], [5.063, 3.08, 11.372], [1.533, 2.765, 9.677], [9.769, 8.364, 9.335], [3.174, 6.706, 12.187], [8.363, 0.43, 12.436], [8.574, 0.166, 7.355], [6.475, 6.884, 11.268], [7.752, 3.458, 7.92], [4.908, 9.385, 11.397], [6.906, 2.528, 9.019], [0.313, 5.74, 11.559], [7.484, 0.461, 11.12], [7.122, 0.737, 6.828], [2.515, 6.272, 5.725], [0.587, 4.054, 7.348], [5.852, 0.22, 11.508], [6.783, 5.635, 12.244], [3.089, 5.514, 9.687], [2.121, 0.061, 5.424], [1.067, 1.28, 5.76], [10.324, 7.799, 16.014], [4.037, 5.784, 5.248], [10.129, 0.573, 5.425], [1.882, 8.272, 9.765], [3.575, 5.255, 8.177], [0.416, 9.106, 6.85], [8.763, 8.268, 16.133], [7.108, 8.424, 6.429], [9.386, 5.158, 12.082], [5.492, 5.781, 6.062], [1.964, 9.177, 6.299], [5.226, 6.444, 10.388], [7.679, 9.741, 10.036], [1.657, 3.068, 8.065], [7.347, 8.009, 7.988], [2.26, 1.684, 10.701], [0.32, 5.976, 9.937], [6.373, 9.893, 6.269], [3.615, 9.464, 12.364], [3.829, 2.045, 11.111], [0.478, 7.607, 10.075], [0.985, 2.749, 5.05], [1.237, 5.369, 5.177], [7.767, 1.809, 10.204], [6.233, 7.219, 5.796], [6.572, 4.59, 5.736], [0.334, 4.105, 5.748], [7.79, 7.152, 10.397], [0.537, 9.687, 21.058], [2.352, 8.244, 23.129], [0.589, 3.311, 24.944], [4.101, 7.13, 23.416], [5.846, 5.724, 22.93], [0.724, 1.655, 21.344], [5.425, 4.416, 19.324], [7.605, 0.504, 24.881], [5.853, 0.522, 20.788], [4.097, 3.315, 24.942], [0.595, 0.502, 24.887], [4.095, 1.88, 23.418], [9.641, 1.648, 19.296], [0.601, 7.128, 23.422], [9.373, 5.517, 20.727], [7.593, 3.314, 24.94], [4.002, 4.224, 17.22], [0.612, 6.934, 21.287], [2.216, 1.631, 19.124], [9.882, 4.329, 19.037], [9.343, 4.463, 24.517], [6.785, 4.419, 16.441], [5.458, 5.624, 17.598], [2.339, 0.467, 22.932], [9.249, 0.293, 20.714], [2.183, 9.471, 19.225], [5.618, 0.318, 17.02], [2.343, 4.462, 24.517], [2.376, 0.327, 20.783], [5.845, 2.995, 23.122], [2.194, 5.609, 20.866], [4.093, 5.754, 24.883], [0.591, 1.877, 23.415], [4.107, 8.563, 24.944], [0.493, 8.277, 19.575], [4.041, 6.525, 21.237], [5.846, 4.464, 24.511], [7.6, 8.563, 24.942], [5.851, 8.247, 23.121], [7.71, 8.216, 19.164], [0.568, 4.368, 21.275], [9.344, 5.723, 22.936], [6.041, 5.73, 20.829], [5.669, 1.517, 18.93], [9.354, 9.716, 24.513], [9.354, 8.245, 23.129], [5.937, 6.843, 15.716], [7.379, 9.661, 20.652], [7.459, 6.423, 17.874], [0.606, 8.56, 24.949], [9.386, 9.46, 19.128], [3.964, 2.804, 18.592], [0.651, 2.958, 19.801], [7.596, 1.879, 23.411], [5.854, 9.712, 24.512], [7.606, 7.001, 21.196], [4.302, 9.62, 20.578], [5.848, 0.471, 22.93], [7.592, 5.756, 24.889], [7.601, 7.13, 23.416], [4.098, 0.504, 24.886], [2.342, 2.991, 23.132], [9.349, 0.47, 22.926], [2.337, 5.719, 22.934], [5.678, 7.16, 19.329], [9.441, 6.981, 19.338], [7.654, 4.497, 20.797], [6.576, 1.624, 15.682], [0.595, 5.752, 24.894], [2.352, 9.713, 24.518], [7.573, 1.62, 21.255], [9.343, 2.998, 23.124], [7.73, 9.293, 14.145], [3.834, 8.153, 19.183], [4.055, 1.638, 21.252], [6.793, 9.544, 17.968], [8.023, 6.198, 15.996], [10.107, 6.149, 16.076], [5.529, 9.717, 15.235], [4.379, 3.68, 14.467], [2.861, 9.405, 14.862], [10.394, 2.882, 13.156], [3.921, 1.513, 16.98], [0.441, 8.248, 14.549], [3.879, 6.884, 17.396], [4.139, 9.343, 17.459], [4.357, 8.122, 15.788], [5.962, 2.675, 12.643], [1.955, 0.028, 17.108], [1.549, 3.926, 14.778], [3.966, 0.954, 13.753], [2.939, 6.738, 14.725], [1.776, 5.468, 17.178], [2.153, 6.905, 19.305], [7.72, 3.078, 18.886], [6.298, 3.303, 14.749], [5.974, 8.249, 12.015], [2.881, 4.831, 13.795], [0.784, 8.256, 17.242], [2.442, 4.129, 19.454], [8.096, 4.286, 14.139], [2.156, 8.184, 13.466]]}, "structure_after_r2SCAN": {"cell_angstrom": [10.5, 10.5, 30.0], "elements": "Si O Si O O O O O O Si O O Si O O O Si O O O Si O O O Si O O O O O Si O Si Si Si Si Si Si O O O O O Si Si O O O Si O O Si O Si Si O O Si O Si O O O O Si O O O O O Si O O O O Hf O O O O Hf O O Hf O Hf Hf O O O O O Hf O Hf O Hf O Hf Hf Hf O Hf O Hf O Hf O Hf O O Hf O O Hf O Hf O O O O O O Hf Hf Hf Hf O O O O Hf O O O O O O O O O Hf O O Sr Zr O O Zr O O O O Sr O O O O Zr O Sr O Sr O Sr O Sr Zr O Zr O O O Zr", "tags": "110101100111101110000000111110101111000111001001001010011001101110010001122221121222121211112112111212122211222112112211121112211222222211112212111111111111111111111111111111", "positions_angstrom": [[8.157, 5.495, 12.9], [4.207, 4.474, 11.728], [9.562, 9.841, 6.338], [8.262, 6.872, 13.679], [8.583, 8.67, 5.73], [1.345, 4.726, 12.106], [1.538, 1.53, 12.092], [3.155, 3.699, 7.893], [9.185, 4.072, 5.633], [3.859, 5.879, 10.972], [2.344, 0.328, 9.766], [0.43, 7.359, 11.677], [8.15, 8.386, 9.358], [2.905, 9.26, 7.626], [4.405, 9.164, 9.816], [5.739, 3.367, 9.807], [2.904, 9.429, 9.227], [1.441, 1.63, 7.329], [7.373, 2.01, 5.812], [2.531, 6.176, 7.343], [7.741, 3.559, 6.264], [5.068, 5.57, 7.623], [2.299, 7.861, 5.402], [6.284, 1.317, 8.084], [5.034, 3.108, 11.272], [1.507, 2.765, 9.666], [9.775, 8.359, 9.27], [3.145, 6.729, 12.104], [8.417, 0.484, 12.375], [8.574, 0.166, 7.355], [6.448, 6.882, 11.201], [7.752, 3.458, 7.92], [4.909, 9.405, 11.356], [6.892, 2.542, 8.997], [0.297, 5.678, 11.402], [7.503, 0.496, 11.083], [7.122, 0.737, 6.828], [2.515, 6.272, 5.725], [0.587, 4.054, 7.348], [5.887, 0.211, 11.469], [6.744, 5.575, 12.101], [3.05, 5.522, 9.658], [2.121, 0.061, 5.424], [1.067, 1.28, 5.76], [10.253, 7.856, 15.773], [4.037, 5.784, 5.248], [10.129, 0.573, 5.425], [1.888, 8.27, 9.744], [3.575, 5.255, 8.177], [0.416, 9.106, 6.85], [8.681, 8.262, 15.955], [7.108, 8.424, 6.429], [9.352, 5.094, 11.865], [5.492, 5.781, 6.062], [1.964, 9.177, 6.299], [5.198, 6.483, 10.299], [7.723, 9.774, 10.003], [1.657, 3.068, 8.065], [7.347, 8.009, 7.988], [2.247, 1.678, 10.674], [0.335, 5.955, 9.784], [6.373, 9.893, 6.269], [3.587, 9.485, 12.265], [3.813, 2.055, 11.045], [0.483, 7.578, 9.984], [0.985, 2.749, 5.05], [1.237, 5.369, 5.177], [7.763, 1.849, 10.176], [6.233, 7.219, 5.796], [6.572, 4.59, 5.736], [0.334, 4.105, 5.748], [7.786, 7.179, 10.376], [0.488, 9.81, 20.732], [2.306, 8.374, 22.768], [0.543, 3.441, 24.583], [4.055, 7.26, 23.054], [5.801, 5.854, 22.569], [0.68, 1.774, 20.984], [5.342, 4.484, 19.03], [7.559, 0.634, 24.52], [5.812, 0.624, 20.458], [4.051, 3.445, 24.581], [0.55, 0.632, 24.526], [4.049, 2.01, 23.056], [9.601, 1.738, 18.932], [0.555, 7.258, 23.061], [9.331, 5.62, 20.374], [7.547, 3.443, 24.579], [3.952, 4.295, 16.89], [0.56, 7.034, 20.949], [2.162, 1.711, 18.757], [9.857, 4.434, 18.67], [9.298, 4.593, 24.156], [6.717, 4.452, 16.172], [5.392, 5.687, 17.311], [2.294, 0.597, 22.571], [9.196, 0.401, 20.362], [2.16, 9.537, 18.939], [5.584, 0.376, 16.758], [2.297, 4.592, 24.156], [2.332, 0.434, 20.448], [5.799, 3.125, 22.761], [2.131, 5.692, 20.53], [4.048, 5.884, 24.522], [0.545, 2.007, 23.054], [4.061, 8.693, 24.583], [0.45, 8.384, 19.271], [3.98, 6.691, 20.844], [5.8, 4.594, 24.15], [7.555, 8.693, 24.581], [5.806, 8.377, 22.759], [7.693, 8.282, 18.824], [0.507, 4.465, 20.921], [9.298, 5.853, 22.575], [6.012, 5.829, 20.486], [5.624, 1.591, 18.576], [9.308, 9.846, 24.152], [9.309, 8.375, 22.767], [5.91, 6.917, 15.492], [7.316, 9.763, 20.277], [7.439, 6.355, 17.65], [0.56, 8.69, 24.588], [9.343, 9.555, 18.806], [3.909, 2.872, 18.256], [0.606, 3.052, 19.443], [7.55, 2.009, 23.05], [5.808, 9.842, 24.151], [7.574, 7.104, 20.839], [4.255, 9.729, 20.286], [5.802, 0.6, 22.569], [7.546, 5.886, 24.528], [7.555, 7.26, 23.055], [4.052, 0.634, 24.524], [2.296, 3.121, 22.771], [9.304, 0.6, 22.564], [2.291, 5.849, 22.573], [5.666, 7.259, 18.992], [9.425, 7.073, 18.981], [7.614, 4.606, 20.442], [6.618, 1.64, 15.439], [0.549, 5.882, 24.533], [2.306, 9.843, 24.156], [7.526, 1.731, 20.885], [9.297, 3.128, 22.762], [7.636, 9.292, 14.003], [3.789, 8.19, 18.972], [4.006, 1.776, 20.872], [6.798, 9.59, 17.594], [7.995, 6.19, 15.778], [10.082, 6.206, 15.798], [5.419, 9.79, 14.956], [4.319, 3.607, 14.243], [2.757, 9.416, 14.713], [10.298, 2.833, 13.023], [3.871, 1.57, 16.611], [0.313, 8.367, 14.311], [3.818, 6.944, 17.162], [4.137, 9.409, 17.231], [4.306, 8.178, 15.58], [6.006, 2.692, 12.47], [1.911, 0.08, 16.84], [1.493, 3.87, 14.643], [3.846, 0.998, 13.714], [2.8, 6.738, 14.596], [1.697, 5.555, 16.933], [2.077, 6.976, 18.987], [7.676, 3.182, 18.542], [6.269, 3.297, 14.525], [5.944, 8.235, 11.966], [2.822, 4.806, 13.696], [0.725, 8.33, 16.972], [2.408, 4.208, 19.13], [8.114, 4.271, 13.963], [2.074, 8.205, 13.32]]}, "run_times": ["melt and quench of 2 cells with the learned potential PET-MAD, 64 runs (174 atoms): 2,868 to 5,263 s each on 4 vCPUs (AMD EPYC, Intel Xeon).", "r²SCAN relaxation, 127 runs (174 atoms): 126 to 1,047 s each on 16 vCPUs (AMD EPYC, Intel Xeon).", "HSE06 single point, 4 runs (174 atoms): 421 to 773 s each on 16 vCPUs (AMD EPYC)."]}